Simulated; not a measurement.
{"formula": "Hf3Fe2Zn3", "space_group": "P-62m", "property": "magnetic ordering temperature, exchange couplings and magnons", "method": {"name": "r²SCAN linear response, with a classical Monte Carlo", "program": "The DFT code and UppASD 6.0.2"}, "notes": ["These values belong to the calculated collinear order, which may well not be the real one, and another order would have others.", "The spins are turned slightly, with all the electrons free to relax, and the energy is mapped on E = −Σ J e·e over pairs of unit vectors, so a positive J favours parallel spins.", "The Curie–Weiss temperature is much rougher than an ordering temperature, and can have the wrong sign where couplings compete.", "A coupling's neighbours are the number of such pairs that an atom of its first site has, on average.", "The values leave out spin–orbit coupling.", "The remaining notes are on the crystal's structure and ground state.", "r²SCAN puts the magnetic metals Cr, Fe and Co too low in energy beside many of their compounds, so one that has been made can seem unstable, most of all where that element is among its competing phases.", "r²SCAN can give a metal moments that are too large, or that the real one lacks, and can choose the wrong order."], "caution": "Some of these results are doubtful; see the notes after them.", "structure": {"cell": {"a": 6.616, "c": 3.49}, "sites": [["Hf", "3f", 0.4094, 0, 0], ["Fe", "2d", "1/3", "2/3", 0.5], ["Zn", "3g", 0.7672, 0, 0.5]], "relaxed_in": "r²SCAN", "starting_structure": "a calculated one from the Alexandria database"}, "values": {"curie_temperature_K": 638, "mean_field_temperature_K": 964, "curie_weiss_temperature_K": 964, "model_keeps_the_order": true, "magnon_bandwidth_meV": 595, "spin_wave_stiffness_meV_Å2": 548, "exchange_stiffness_pJ_per_m": 5.4, "mean_spins_with_what_they_induce_μB": {"Fe": 1.62}, "chief_couplings": [{"pair": "Fe–Fe", "distance_Å": 3.49, "neighbours": 2, "J_meV": 33.1}, {"pair": "Fe–Fe", "distance_Å": 3.82, "neighbours": 3, "J_meV": 53.6}, {"pair": "Fe–Fe", "distance_Å": 5.17, "neighbours": 6, "J_meV": 8.1}, {"pair": "Fe–Fe", "distance_Å": 6.62, "neighbours": 6, "J_meV": -6.3}, {"pair": "Fe–Fe", "distance_Å": 6.98, "neighbours": 2, "J_meV": 3.2}, {"pair": "Fe–Fe", "distance_Å": 8.4, "neighbours": 6, "J_meV": 1.3}]}, "ground_state": {"method": "r²SCAN", "program": "dft", "energy_above_hull_meV_per_atom": 142, "magnetic_order": "ferromagnetic"}, "notes_on_the_results": {"notes": ["In this calculation it is a metal. The moment on Hf (0.24 μB) counts as induced, and not as a spin. Induced moments are by Hirshfeld's partitioning.", "All of one atom's couplings add up to: Fe +249 meV. The model fades them out between 12 and 24 Å, and each sum is of the faded ones, though the chief couplings are given whole.", "In the model this order is stable against every small turn, so no spiral, canting or other order lies lower.", "The magnons are from linear spin-wave theory without anisotropy. The higher magnons would be broadened by the electrons' spin flips.", "The response is on a k-mesh of 896 points, with a smearing of 0.1 eV.", "A metal's distant couplings converge slowly. In our test on 142 metals of up to 16 atoms, by the force theorem, a k-mesh 1.5 times as fine, with the couplings faded out by 36 Å, changed the mean-field temperature by a median 1%. It changed those stiffnesses and magnon speeds that we would give as values by a median 3%, and one in ten by over 14%, and it reversed the order's stability against small turns in 9 of the metals."]}, "run_times": {"this_property": ["r²SCAN single point (8 atoms, 128 k-points, spin-polarised, light settings): 9 s on 4 vCPUs (AMD EPYC).", "r²SCAN single point with exchange couplings (8 atoms, 896 k-points, spin-polarised): 3.7 min on 16 vCPUs (Intel Xeon).", "UppASD, classical Heisenberg Monte Carlo temperature scan with the model's ground state and spin waves (2 spins and 864 couplings per cell, supercells of some thousands of spins): 6.8 min on 2 vCPUs (Intel Xeon).", "Together these used 74 vCPU-minutes."]}}